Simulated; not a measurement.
{"formula": "PtCu2Au5", "space_group": "Pbam", "property": "Bader charges", "method": {"name": "r²SCAN, with Bader's analysis of the density", "program": "our DFT code", "known_error": "In our tests on over 100 crystals, our DFT code's and VASP's mean charges of an element differed by 0.01 e in the median, and by about 0.3 e at most, in perchlorates, where our DFT code's match a calculation with all the electrons."}, "notes": ["A Bader charge is not an oxidation state: in a salt it's usually smaller, and in an alloy it also counts how the atoms share the space.", "Our own script averages the atoms' charges, and gives any maximum of the density on a bond between two like atoms of a non-metal or metalloid to those atoms.", "Electrons between the atoms, as in an electride, count as an atom's unless the density has a maximum there.", "The values leave out spin–orbit coupling."], "values": {"mean_charges_e": {"Pt": -0.26, "Cu": 0.44, "Au": -0.12}, "mean_basin_volumes_Å3": {"Pt": 17.4, "Cu": 11.2, "Au": 17.4}}, "structure": {"cell": {"a": 5.648, "b": 11.279, "c": 3.973}, "sites": [["Pt", "2a", 0, 0, 0], ["Cu", "4h", 0.2445, 0.1211, 0.5], ["Au", "2c", 0, 0.5, 0], ["Au", "4g", 0.0042, 0.2487, 0], ["Au", "4h", 0.2464, 0.8759, 0.5]], "relaxed_in": "r²SCAN", "starting_structure": "a calculated one from the Alexandria database"}, "ground_state": {"method": "r²SCAN", "program": "our DFT code", "energy_above_hull_meV_per_atom": 26, "magnetic_order": "none"}, "run_times": {"this_property": ["Our DFT code, r²SCAN single point with Bader charges (16 atoms, 324 k-points): 35 s on 16 vCPUs (Intel Xeon)."]}}